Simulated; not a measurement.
{"formula": "Y3ZrAg2", "space_group": "P4/mmm", "property": "Bader charges", "method": {"name": "r²SCAN, with Bader's analysis of the density", "program": "our DFT code", "known_error": "In our tests on over 100 crystals, our DFT code's and VASP's mean charges of an element differed by 0.01 e in the median, and by about 0.3 e at most, in perchlorates, where our DFT code's match a calculation with all the electrons."}, "notes": ["Sites are numbered by element in the order of the structure's list, and are given only where an element's atoms differ by 0.05 e or more.", "A Bader charge is not an oxidation state: in a salt it's usually smaller, and in an alloy it also counts how the atoms share the space.", "Our own script averages the atoms' charges, and gives any maximum of the density on a bond between two like atoms of a non-metal or metalloid to those atoms.", "Electrons between the atoms, as in an electride, count as an atom's unless the density has a maximum there.", "The remaining notes are on the crystal's structure and ground state.", "r²SCAN can give a metal moments that are too large, or that the real one lacks, and can choose the wrong order."], "values": {"mean_charges_e": {"Y": 1.38, "Zr": -0.98, "Ag": -1.58}, "charges_of_unlike_sites_e": {"Y1": 1.6, "Y2": 1.27}, "mean_basin_volumes_Å3": {"Y": 18.4, "Zr": 35.5, "Ag": 30.3}}, "structure": {"cell": {"a": 3.561, "c": 11.927}, "sites": [["Y", "1a", 0, 0, 0], ["Y", "2g", 0, 0, 0.3116], ["Zr", "1d", 0.5, 0.5, 0.5], ["Ag", "2h", 0.5, 0.5, 0.156]], "relaxed_in": "r²SCAN", "starting_structure": "a calculated one from the Alexandria database"}, "ground_state": {"method": "r²SCAN", "program": "our DFT code", "energy_above_hull_meV_per_atom": 61, "magnetic_order": "antiferromagnetic"}, "run_times": {"this_property": ["Our DFT code, r²SCAN single point with Bader charges, 2 runs (12 atoms, 294 k-points, spin-polarised): 26 to 28 s each on 16 vCPUs (AMD EPYC)."]}}